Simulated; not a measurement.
{"formula": "KTmCl4", "space_group": "C2/c", "property": "Bader charges", "method": {"name": "r²SCAN+rVV10, with Bader's analysis of the density", "program": "our DFT code", "known_error": "In our tests on ten compounds of lanthanides with 4f in the core, our DFT code's charge on the lanthanide was 0.03 to 0.08 e higher than VASP's, and no other element's differed by more."}, "notes": ["A Bader charge is not an oxidation state: in a salt it's usually smaller, and in an alloy it also counts how the atoms share the space.", "Our own script averages the atoms' charges, and gives any maximum of the density on a bond between two like atoms of a non-metal or metalloid to those atoms.", "The remaining notes are on the crystal's structure and ground state.", "Tm is calculated as trivalent, with its 4f electrons held in the core, so their moment and levels are left out. Its PAW file is pslibrary's, regenerated with an added f projector that was set by agreement with VASP.", "Tm's empty 4f level may really lie below the conduction band, and narrow the gap.", "The gap in r²SCAN+rVV10 is usually too narrow, unless a real 4f level lies inside it."], "structure": {"cell": {"a": 7.424, "b": 17.262, "c": 6.318, "beta": 110.94}, "sites": [["K", "4e", 0, 0.183, 0.25], ["Tm", "4e", 0, 0.4299, 0.25], ["Cl", "8f", 0.207, 0.4536, 0.6738], ["Cl", "8f", 0.2371, 0.3296, 0.2237]], "relaxed_in": "r²SCAN+rVV10", "starting_structure": "a calculated one from the Alexandria database"}, "values": {"mean_charges_e": {"K": 0.88, "Tm": 2.12, "Cl": -0.75}, "mean_basin_volumes_Å3": {"K": 22.4, "Tm": 13.8, "Cl": 34.9}}, "ground_state": {"method": "r²SCAN+rVV10", "program": "our DFT code", "energy_above_hull_meV_per_atom": 47, "magnetic_order_without_4f_moments": "none"}, "notes_on_the_results": {"notes": ["The basins leave out 7% of the cell, where the density is under 0.001 electrons per bohr³."]}, "run_times": {"this_property": ["Our DFT code, r²SCAN+rVV10 single point with Bader charges (12 atoms, 120 k-points): 12 s on 16 vCPUs (Intel Xeon)."]}}